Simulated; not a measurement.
{"formula": "Nd2NiGa12", "space_group": "P4/nbm", "property": "Bader charges", "method": {"name": "r²SCAN, with Bader's analysis of the density", "program": "our DFT code", "known_error": "In our tests on ten compounds of lanthanides with 4f in the core, our DFT code's charge on the lanthanide was 0.03 to 0.08 e higher than VASP's, and no other element's differed by more."}, "notes": ["Sites are numbered by element in the order of the structure's list, and are given only where an element's atoms differ by 0.05 e or more.", "A Bader charge is not an oxidation state: in a salt it's usually smaller, and in an alloy it also counts how the atoms share the space.", "Our own script averages the atoms' charges, and gives any maximum of the density on a bond between two like atoms of a non-metal or metalloid to those atoms.", "Electrons between the atoms, as in an electride, count as an atom's unless the density has a maximum there.", "The remaining notes are on the crystal's structure and ground state.", "Nd is calculated as trivalent, with its 4f electrons held in the core, so their moment and levels are left out. Its PAW file is pslibrary's, regenerated with an added f projector that was set by agreement with VASP."], "structure": {"origin_choice": 2, "cell": {"a": 6.014, "c": 15.299}, "sites": [["Nd", "4h", 0.75, 0.25, 0.243], ["Ni", "2c", 0.75, 0.25, 0], ["Ga", "4g", 0.25, 0.25, 0.1824], ["Ga", "4g", 0.25, 0.25, 0.3421], ["Ga", "8m", 0.0003, 0.9997, 0.0834], ["Ga", "8m", 0.0769, 0.9231, 0.5705]], "relaxed_in": "r²SCAN", "starting_structure": "a calculated one from the Materials Project"}, "values": {"mean_charges_e": {"Nd": 1.44, "Ni": -0.58, "Ga": -0.19}, "charges_of_unlike_sites_e": {"Ga1": -0.61, "Ga2": -0.43, "Ga3": 0.02, "Ga4": -0.07}, "mean_basin_volumes_Å3": {"Nd": 20.8, "Ni": 14.4, "Ga": 18.4}}, "ground_state": {"method": "r²SCAN", "program": "our DFT code", "energy_above_hull_meV_per_atom": 0, "magnetic_order_without_4f_moments": "none"}, "run_times": {"this_property": ["Our DFT code, r²SCAN single point with Bader charges (30 atoms, 192 k-points): 54 s on 16 vCPUs (Intel Xeon)."]}}